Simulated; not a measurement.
{"formula": "HfZrO", "space_group": "P3m1", "property": "electric field gradients and quadrupole couplings", "method": {"name": "r²SCAN", "program": "dft", "known_error": "In our tests on 74 crystals, 83 quadrupole couplings of various elements lay typically 10% from the measured ones, and within 25% four times in five, though small ones can be far off."}, "notes": ["The gradients are for atoms at rest. Vzz is the tensor's principal value of largest size. A coupling is the size of eQVzz/h, for the isotope's tabulated quadrupole moment Q (Stone, IAEA, INDC(NDS)-0833, 2021).", "Spin–orbit coupling is left out, which can move the gradients at and beside Hf. In our tests it moved some heavy elements' by next to nothing, and Bi's in Bi₂Se₃ by over half."], "caution": "Some of these results are doubtful; see the notes after them.", "values": {"sites": {"Hf": {"Vzz_1e21_V_per_m2": 5.5, "asymmetry": 0.0, "isotope": "177Hf", "quadrupole_coupling_size_MHz": 448, "highest_NQR_line_MHz": 96.0}, "Zr": {"Vzz_1e21_V_per_m2": 1.14, "asymmetry": 0.0, "isotope": "91Zr", "quadrupole_coupling_size_MHz": 4.85, "highest_NQR_line_MHz": 1.46}, "O": {"Vzz_1e21_V_per_m2": -1.54, "asymmetry": 0.0, "Vzz_axis": "along c", "isotope": "17O", "quadrupole_coupling_size_MHz": 0.955, "highest_NQR_line_MHz": 0.287}}}, "structure": {"cell": {"a": 3.238, "c": 5.183}, "sites": [["Hf", "1a", 0, 0, 0], ["Zr", "1b", "1/3", "2/3", 0.4727], ["O", "1c", "2/3", "1/3", 0.7429]], "relaxed_in": "r²SCAN", "starting_structure": "a calculated one from the Alexandria database"}, "ground_state": {"method": "r²SCAN", "program": "dft", "energy_above_hull_meV_per_atom": 72, "magnetic_order": "none"}, "notes_on_the_results": {"notes": ["By Löwdin's projections, O's p orbital along the axis of Vzz holds 1.67 electrons, and the two across it 1.65 each on average. These counts move charge from anions to cations, so they compare only between sites with like neighbours, and to about 0.03 electron. In our tests an imbalance of under 0.2 electron followed the gradient poorly.", "At Hf and Zr, a coarser mesh of k-points may change the gradient by up to a quarter, or by 0.04 × 10²¹ V/m² where it is small.", "The remaining notes are on the crystal's structure and ground state.", "Another structure of this formula, one from Alexandria in space group P2_1/c, lies 50 meV per atom below the crystal."]}, "run_times": {"this_property": ["r²SCAN single point with electric field gradients (3 atoms, 25,432 k-points): 28 s on 16 vCPUs (AMD EPYC).", "r²SCAN single point with electric field gradients (3 atoms, 10,000 k-points): 42 s on 4 vCPUs (AMD EPYC).", "r²SCAN single point (3 atoms, 5,616 k-points): 34 s on 4 vCPUs (AMD EPYC).", "Together these used 13 vCPU-minutes."]}}